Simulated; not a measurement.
{"formula": "NdNiIn", "space_group": "P-62m", "property": "Bader charges", "method": {"name": "r²SCAN, with Bader's analysis of the density", "program": "our DFT code", "known_error": "In our tests on ten compounds of lanthanides with 4f in the core, our DFT code's charge on the lanthanide was 0.03 to 0.08 e higher than VASP's, and no other element's differed by more."}, "notes": ["Sites are numbered by element in the order of the structure's list, and are given only where an element's atoms differ by 0.05 e or more.", "A Bader charge is not an oxidation state: in a salt it's usually smaller, and in an alloy it also counts how the atoms share the space.", "Our own script averages the atoms' charges, and gives any maximum of the density on a bond between two like atoms of a non-metal or metalloid to those atoms.", "Electrons between the atoms, as in an electride, count as an atom's unless the density has a maximum there.", "The remaining notes are on the crystal's structure and ground state.", "Nd is calculated as trivalent, with its 4f electrons held in the core, so their moment and levels are left out. Its PAW file is pslibrary's, regenerated with an added f projector that was set by agreement with VASP."], "caution": "The crystal's structure or ground state is in some doubt; see the notes after the results.", "values": {"mean_charges_e": {"Nd": 1.35, "Ni": -0.99, "In": -0.36}, "charges_of_unlike_sites_e": {"Ni1": -0.79, "Ni2": -1.09}, "mean_basin_volumes_Å3": {"Nd": 20.7, "Ni": 19.7, "In": 23.8}}, "structure": {"cell": {"a": 7.514, "c": 3.934}, "sites": [["Nd", "3f", 0.4156, 0, 0], ["Ni", "1a", 0, 0, 0], ["Ni", "2d", "1/3", "2/3", 0.5], ["In", "3g", 0.7543, 0, 0.5]], "relaxed_in": "r²SCAN", "starting_structure": "a calculated one from the Materials Project"}, "ground_state": {"method": "r²SCAN", "program": "our DFT code", "energy_above_hull_meV_per_atom": 4, "magnetic_order_without_4f_moments": "none"}, "notes_on_the_results": {"notes": ["The remaining notes are on the crystal's structure and ground state.", "Learned potentials relaxed some other structures of this formula and put them higher, and DFT didn't calculate them, so one may still be lower."]}, "run_times": {"this_property": ["Our DFT code, r²SCAN single point with Bader charges (9 atoms, 637 k-points): 51 s on 4 vCPUs (AMD EPYC)."]}}